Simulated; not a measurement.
{"formula": "AgVS2", "space_group": "P6_3/mmc", "property": "magnetic ground state among collinear orders", "method": {"name": "r²SCAN", "program": "dft", "known_error": "On metals of V to Ni other than oxides and halides in our tests, it told rightly whether a magnet has a net moment or is an antiferromagnet in 82 of 96, made strong magnets' net moments 14% too large on average, and gave moments to 13 of 22 that have no magnetic order. Its competing phases and elements may have used any of our builds. Put on one zero, their energies agreed within 0.13 meV per atom in nine of ten, but about one magnetic run in fifty ended in another state."}, "notes": ["The moments are spins alone, and a site's is that within a sphere whose radius is about 0.4 of its atom's shortest bond.", "Plain r²SCAN's moments in the antiferromagnetic metals that we tested were about right where the measured ones are large, but 1 to 2 μB too high where those are about 2 μB or less. Plain r²SCAN also gives moments, small or large, to many metals that have no magnetic order."], "caution": "Some of these results are doubtful; see the notes after them.", "values": {"magnetic_order": "antiferromagnetic", "kind_of_order_is_decided_in_this_method": true, "net_moment_μB_per_formula_unit": 0.0, "site_moments_μB": {"V": [0.84, -0.84], "S": [0.03, -0.03]}, "list_of_orders": [{"order": "the ground state's order (spins opposed in 2/3 of the V–V pairs at 3.21 Å, 2/3 at 5.56 Å and 2/3 at 7.89 Å)", "energy_meV_per_magnetic_atom": -15.8}, {"order": "spins opposed in 2/3 of the V–V pairs at 3.21 Å, 2/3 at 5.56 Å and half at 7.89 Å (0.6 μB on V)", "energy_meV_per_magnetic_atom": -14.3}, {"order": "spins opposed in 2/3 of the V–V pairs at 3.21 Å, 2/3 at 5.56 Å and 1/3 at 7.89 Å (0.6 μB on V)", "energy_meV_per_magnetic_atom": -13.0}, {"order": "spins opposed in 2/3 of the V–V pairs at 3.21 Å, 1/3 at 5.56 Å and 1/3 at 7.89 Å (0.5 μB on V)", "energy_meV_per_magnetic_atom": -2.7}, {"order": "no moments", "energy_meV_per_magnetic_atom": 0}]}, "structure": {"cell": {"a": 3.246, "c": 15.316}, "sites": [["Ag", "2a", 0, 0, 0], ["V", "2c", "1/3", "2/3", 0.25], ["S", "4e", 0, 0, 0.1565]], "relaxed_in": "r²SCAN", "starting_structure": "a calculated one, made by putting other elements into a structure from the Materials Project or the Crystallography Open Database and relaxing it with the learned potential PET-OMat"}, "ground_state": {"method": "r²SCAN", "program": "dft", "energy_above_hull_meV_per_atom": 6}, "notes_on_the_results": {"notes": ["By their coarse meshes of k-points, the list's energies can be several meV off.", "Learned potentials relaxed some other structures of this formula and put them higher, and DFT didn't calculate them, so one may still be lower.", "Spins are opposed in 2/3 of the V–V pairs at 3.25 Å. The spins form alternating (110) layers, 1.6 Å apart.", "This is the lowest state found from nine collinear starts. The list's distances and energies, per V, are from rougher runs with fewer k-points, on the structure relaxed from parallel spins. With the two compared states relaxed and with the full k-points, this state lies 24 meV per V below the state without moments.", "In its magnetic order, a distortion strains the crystal by up to 0.4% and shifts atoms by up to 0.06 Å, which is averaged out in the structure that is given.", "The ground state's bands, in r²SCAN, touch or overlap only slightly, and that functional can close a real gap."]}}